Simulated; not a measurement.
{"formula": "Ce3FeAlS7", "space_group": "P6_3", "property": "magnetic ground state among collinear orders", "method": {"name": "r²SCAN", "program": "dft", "known_error": "On compounds of Ce, Yb and the actinides in our tests, it told rightly whether a magnet has a net moment or is an antiferromagnet in 29 of 41, and gave moments to 30 of 43 that have no magnetic order."}, "notes": ["The moments are spins alone, and a site's is that within a sphere whose radius is about 0.4 of its atom's shortest bond.", "r²SCAN leaves the 4f electron of trivalent Ce at the Fermi level, which can make an insulator a metal. A partly filled 4f shell has several states in r²SCAN, and a calculation can end in one that is up to 0.1 eV per atom above the lowest.", "Beside the open 4f shell of trivalent Ce, Eu or Yb, the gap in r²SCAN usually opens at the 4f levels, and was 4 to 8 times too narrow in our tests on five oxides.", "The moment on Ce is the spin alone, without the orbital moment, which opposes the spin and is usually larger."], "caution": "Some of these results are doubtful; see the notes after them.", "structure": {"cell": {"a": 10.041, "c": 6.113}, "sites": [["Ce", "6c", 0.1444, 0.3741, 0], ["Fe", "2a", 0, 0, 0.3035], ["Al", "2b", "1/3", "2/3", 0.422], ["S", "2b", "1/3", "2/3", 0.7856], ["S", "6c", 0.0913, 0.2307, 0.5613], ["S", "6c", 0.0983, 0.5778, 0.2759]], "relaxed_in": "r²SCAN", "starting_structure": "a calculated one from the Materials Project"}, "values": {"magnetic_order": "ferrimagnetic", "kind_of_order_is_decided_in_this_method": true, "net_moment_μB_per_formula_unit": 0.0, "site_moments_μB": {"Ce": [0.98, -0.98], "Fe": [3.33, -3.33]}, "list_of_orders": [{"order": "spins opposed in all of the Fe–Fe pairs at 3.13 Å, 1/3 of the Ce–Ce pairs at 4.37 Å, 2/3 at 4.49 Å, 2/3 at 5.75 Å and 5/6 of the Ce–Fe pairs at 3.42 Å", "energy_meV_per_magnetic_atom": -21}, {"order": "spins opposed in all of the Fe–Fe pairs at 3.13 Å, 2/3 of the Ce–Ce pairs at 4.37 Å, 1/3 at 4.49 Å, all at 5.75 Å and 2/3 of the Ce–Fe pairs at 3.42 Å", "energy_meV_per_magnetic_atom": -19.5}, {"order": "spins opposed in all of the Fe–Fe pairs at 3.13 Å, 2/3 of the Ce–Ce pairs at 4.37 Å, 2/3 at 4.49 Å, none at 5.75 Å and half of the Ce–Fe pairs at 3.42 Å", "energy_meV_per_magnetic_atom": -17.1}, {"order": "Ce opposed to Fe (spins opposed in none of the Fe–Fe pairs at 3.13 Å, none of the Ce–Ce pairs at 4.37 Å, none at 4.49 Å, none at 5.75 Å and all of the Ce–Fe pairs at 3.42 Å) with another filling of the orbitals", "energy_meV_per_magnetic_atom": -15.6}, {"order": "Ce opposed to Fe (spins opposed in none of the Fe–Fe pairs at 3.13 Å, none of the Ce–Ce pairs at 4.37 Å, none at 4.49 Å, none at 5.75 Å and all of the Ce–Fe pairs at 3.42 Å)", "energy_meV_per_magnetic_atom": 0}]}, "ground_state": {"method": "r²SCAN", "program": "dft", "energy_above_hull_meV_per_atom": 0}, "notes_on_the_results": {"notes": ["By their coarse meshes of k-points, the list's energies can be several meV off.", "One compound that might be among its lowest competing phases, Ce₆Al₃S₁₄ (from Alexandria, space group P3, with 23 atoms in its primitive cell), went uncalculated, so the energy above the hull may be too low.", "Its opposed Ce and Fe moments are equal, as in an antiferromagnet, and it counts as ferrimagnetic only because the cell that was calculated lacks the symmetry that relates their sites in the structure that is given. Fe spins are opposed in all of the Fe–Fe pairs at 3.06 Å. Ce spins are opposed in 2/3 of the Ce–Ce pairs at 4.48 Å and in 1/3 at 5.61 Å.", "This is the lowest state found from 30 collinear starts. The list's distances and energies, per Ce or Fe atom, are from rougher runs with fewer k-points, on the structure to which parallel spins first relaxed. The order that ends lowest has all of Fe–Fe at 3.13 Å, 2/3 of Ce–Ce at 4.37 Å, 2/3 at 4.49 Å, 1/3 at 5.75 Å and 2/3 of Ce–Fe at 3.42 Å opposed. With the two compared states relaxed and with the full k-points, this state lies 9.4 meV per Ce or Fe atom below the state that parallel spins led to. Some spins of a parallel start turned over by themselves, so there is no relaxed parallel state to compare with. The list leaves out further states, from −14.9 up. In the list, the state at 0 is a metal.", "The state that parallel spins led to gains 23 meV per Ce or Fe atom by a distortion that changes the crystal's symmetry, to which an opposed order led, and the comparison allows for that. Much of that gain may come from another filling of the f orbitals, and not from the atoms' moves.", "In its magnetic order, a distortion strains the crystal by up to 0.6% and shifts atoms by up to 0.05 Å, which is averaged out in the structure that is given. Before that averaging, Fe has 6 S at 2.49 to 2.58 Å."]}}